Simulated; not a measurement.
{"material": "monolayer PtTe₂ on Sb(01-12)", "family": "contacts to monolayer semiconductors", "design": {"channel": "1T-PtTe2", "contact": "Sb", "face": "(01-12)"}, "system": "monolayer PtTe₂ on Sb(01-12)", "channel": "PtTe₂", "contact": "Sb", "contact_structure": "arsenic type", "contact_face": "(01-12)", "method": "One unstrained sheet on a slab of the contact, relaxed in r²SCAN+rVV10 by our DFT code, with 0.1 eV of Gaussian smearing, from a structure that the learned potential PET-MAD had chosen and relaxed. The free sheet's HSE06 band edges, with spin–orbit shifts from r²SCAN in VASP, are placed by the electrostatic potential at the sheet's innermost atoms. The values are the cells' weighted mean.", "check_against_measurements": {"summary": "Against published spectra of 18 monolayers on clean conductors (such as those of Bruix et al.), hole barriers were 0.20 eV off (root mean square, and 0.64 at worst), and the change from one channel to another 0.13 eV off, while three monolayer transistors' electron barriers (Xing et al. and Liu et al.) were 0.16 to 0.63 eV under the calculated ones. The change from one contact to another is much less sure: in those spectra it was 0.23 eV off, no better than predicting no change (0.20), and in devices, mostly of thicker flakes that were calculated as one sheet, it was 0.34 eV off against 0.42, a gain that rests on one laboratory's series, with only 5 of 14 large calculated changes measured at half their size or more. One more measured contact gave no result, as its relaxation didn't settle. A later comparison, with one spectrum each of MoSSe, WSSe, PtTe₂, phosphorene, arsenene and PbI₂ (such as that of Sakano et al.), was worse: their hole barriers were 0.38 eV off (0.73 for phosphorene), and a change of channel 0.41 eV, against 0.73 for predicting none. Beyond those, only the dichalcogenides of Mo and W, PtSe₂, InSe and GaSe were compared. The other properties, the metallic compounds and most of the other contacts weren't.", "properties": {"electron barrier": {"bar": "missed, with an error of 0.23 eV in a change of contact in spectra, against 0.20 for predicting no change, though it met the bar in devices and, over all the spectra, for a change of channel", "least_change_taken_as_resolved": "0.45 eV"}, "hole barrier": {"bar": "missed, with an error of 0.23 eV in a change of contact in spectra, against 0.20 for predicting no change, though it met the bar in devices and, over all the spectra, for a change of channel", "least_change_taken_as_resolved": "0.45 eV"}}, "failed": {"a barrier's change between two contacts, against spectra": "an error in a change of 0.23 eV, against a bar of 0.40 and 0.20 for predicting no change, though it beat that against devices"}}, "limits": "This is an ideal, clean and static contact to an undoped sheet, unlike a metal that is evaporated straight onto one. The free sheet's edges are moved rigidly, which leaves out the contact's screening of the gap and the mixing of their states. Barriers read from transistors can be far lower. Only pure Fe, Co and Ni have spin, and no charge density wave is looked for, though a contact's free top layer can relax into one. The sheet can shift one thin slab's work function by up to about 0.3 eV.", "definitions": "The electron barrier is the sheet's conduction edge less the Fermi level, and the hole barrier the Fermi level less its valence edge. The spacing is between the two facing planes of atoms. The work of separation parts the two without letting either relax.", "free_sheet": {"structure": "1T", "lattice_A": [3.959, 3.959], "ionisation_energy_eV": 4.578, "electron_affinity_eV": 3.926}, "values": {"electron_barrier_eV": 0.544, "hole_barrier_eV": 0.107, "work_function_of_slab_underside_eV": 4.256, "vacuum_level_change_on_adding_sheet_eV": 0.175, "rigid_work_of_separation_J_per_m2": 0.398, "spacing_between_outer_planes_A": 3.322}, "cells": [{"contact_thickness": "8 planes", "contact_strains": [0.014, -0.0072], "area_A2": 217.14, "weight": 0.5, "values": {"electron_barrier_eV": 0.43, "hole_barrier_eV": 0.221, "work_function_of_slab_underside_eV": 4.142, "vacuum_level_change_on_adding_sheet_eV": 0.174, "rigid_work_of_separation_J_per_m2": 0.381, "spacing_between_outer_planes_A": 3.318}, "largest_force_eV_per_A": 0.006, "structure_from_learned_potential": {"cell_A": [[-3.959, 13.713, 0.0], [-15.834, 0.0, 0.0], [0.0, 0.0, 29.393]], "symbols": ["Te", "Pt", "Te", "Te", "Pt", "Te", "Te", "Pt", "Te", "Te", "Pt", "Te", "Te", "Pt", "Te", "Te", "Pt", "Te", "Te", "Pt", "Te", "Te", "Pt", "Te", "Te", "Pt", "Te", "Te", "Pt", "Te", "Te", "Pt", "Te", "Te", "Pt", "Te", "Te", "Pt", "Te", "Te", "Pt", "Te", "Te", "Pt", "Te", "Te", "Pt", "Te", "Sb", "Sb", "Sb", "Sb", "Sb", "Sb", "Sb", "Sb", "Sb", "Sb", "Sb", "Sb", "Sb", "Sb", "Sb", "Sb", "Sb", "Sb", "Sb", "Sb", "Sb", "Sb", "Sb", "Sb", "Sb", "Sb", "Sb", "Sb", "Sb", "Sb", "Sb", "Sb", "Sb", "Sb", "Sb", "Sb", "Sb", "Sb", "Sb", "Sb", "Sb", "Sb", "Sb", "Sb", "Sb", "Sb", "Sb", "Sb", "Sb", "Sb", "Sb", "Sb", "Sb", "Sb", "Sb", "Sb", "Sb", "Sb", "Sb", "Sb", "Sb", "Sb", "Sb", "Sb", "Sb", "Sb", "Sb", "Sb", "Sb", "Sb", "Sb", "Sb", "Sb", "Sb", "Sb", "Sb", "Sb", "Sb", "Sb", "Sb", "Sb", "Sb", "Sb", "Sb", "Sb", "Sb", "Sb", "Sb"], "positions_A": [[-24.883, 9.408, 22.375], [-24.887, 11.694, 20.942], [-22.904, 10.552, 19.521], [-26.858, 12.833, 22.369], [-26.861, 15.122, 20.947], [-24.882, 13.98, 19.518], [-28.84, 16.261, 22.367], [-28.843, 18.552, 20.95], [-26.869, 17.406, 19.517], [-30.822, 19.691, 22.376], [-30.823, 21.982, 20.955], [-28.856, 20.835, 19.518], [-20.936, 9.404, 22.374], [-20.931, 11.693, 20.957], [-18.952, 10.558, 19.522], [-22.916, 12.834, 22.386], [-22.915, 15.119, 20.965], [-20.936, 13.975, 19.532], [-24.894, 16.266, 22.393], [-24.898, 18.547, 20.959], [-22.916, 17.398, 19.539], [-26.87, 19.696, 22.384], [-26.875, 21.977, 20.944], [-24.891, 20.827, 19.533], [-16.973, 9.411, 22.368], [-16.975, 11.697, 20.949], [-14.988, 10.559, 19.526], [-18.954, 12.842, 22.379], [-18.957, 15.125, 20.948], [-16.975, 13.982, 19.532], [-20.934, 16.27, 22.38], [-20.934, 18.555, 20.945], [-18.956, 17.412, 19.527], [-22.913, 19.695, 22.375], [-22.91, 21.982, 20.945], [-20.932, 20.845, 19.519], [-13.01, 9.414, 22.38], [-13.004, 11.699, 20.944], [-11.028, 10.546, 19.519], [-14.987, 12.845, 22.368], [-14.98, 15.129, 20.929], [-12.995, 13.979, 19.51], [-16.964, 16.27, 22.356], [-16.962, 18.558, 20.931], [-14.977, 17.417, 19.506], [-18.947, 19.697, 22.359], [-18.947, 21.984, 20.942], [-16.96, 20.849, 19.514], [-7.676, 11.375, 16.153], [-5.152, 7.633, 16.155], [-2.637, 3.895, 16.152], [-0.113, 0.156, 16.153], [-13.792, 12.609, 16.154], [-11.265, 8.868, 16.153], [-8.743, 5.134, 16.153], [-6.234, 1.4, 16.154], [-17.375, 10.116, 16.159], [-14.859, 6.379, 16.162], [-12.351, 2.643, 16.161], [-9.454, 2.306, 16.161], [-10.893, 12.281, 16.163], [-8.368, 8.539, 16.155], [-5.847, 4.792, 16.153], [-15.569, 3.54, 16.155], [-17.011, 13.516, 16.153], [-14.484, 9.774, 16.155], [-11.967, 6.039, 16.158], [-3.34, 1.055, 16.154], [-4.785, 11.034, 16.153], [-2.256, 7.282, 16.155], [-4.609, 10.761, 13.276], [-2.09, 7.021, 13.276], [-15.405, 3.281, 13.276], [-16.845, 13.254, 13.276], [-10.727, 12.007, 13.276], [-8.208, 8.267, 13.276], [-5.689, 4.528, 13.276], [-3.17, 0.788, 13.276], [-14.326, 9.514, 13.276], [-11.806, 5.774, 13.276], [-9.287, 2.034, 13.276], [-6.404, 1.672, 13.269], [-7.844, 11.645, 13.269], [-5.325, 7.905, 13.269], [-2.806, 4.165, 13.269], [-12.522, 2.918, 13.269], [-13.962, 12.892, 13.269], [-11.442, 9.152, 13.269], [-8.923, 5.412, 13.269], [-0.286, 0.425, 13.269], [-17.56, 10.398, 13.269], [-15.041, 6.658, 13.269], [-17.495, 10.302, 9.862], [-14.976, 6.562, 9.862], [-12.457, 2.822, 9.862], [-13.896, 12.795, 9.862], [-7.779, 11.548, 9.862], [-5.26, 7.808, 9.862], [-2.74, 4.069, 9.862], [-0.221, 0.329, 9.862], [-11.377, 9.055, 9.862], [-8.858, 5.315, 9.862], [-6.339, 1.575, 9.862], [-3.456, 1.213, 9.861], [-4.896, 11.186, 9.861], [-2.376, 7.446, 9.861], [-15.692, 3.706, 9.861], [-9.574, 2.46, 9.861], [-11.013, 12.433, 9.861], [-8.494, 8.693, 9.861], [-5.975, 4.953, 9.861], [-17.131, 13.679, 9.861], [-14.612, 9.939, 9.861], [-12.093, 6.2, 9.861], [-14.547, 9.843, 7.007], [-12.028, 6.103, 7.007], [-9.509, 2.363, 7.007], [-10.948, 12.336, 7.007], [-4.83, 11.089, 7.007], [-2.311, 7.35, 7.007], [-15.627, 3.61, 7.007], [-17.066, 13.583, 7.007], [-8.429, 8.596, 7.007], [-5.91, 4.856, 7.007], [-3.391, 1.116, 7.007], [-0.508, 0.754, 7.0], [-17.782, 10.727, 7.0], [-15.263, 6.987, 7.0], [-12.744, 3.247, 7.0], [-6.626, 2.001, 7.0], [-8.065, 11.974, 7.0], [-5.546, 8.234, 7.0], [-3.027, 4.494, 7.0], [-14.183, 13.22, 7.0], [-11.664, 9.48, 7.0], [-9.145, 5.74, 7.0]]}, "structure_after_dft": {"cell_A": [[-3.959, 13.713, 0.0], [-15.834, 0.0, 0.0], [0.0, 0.0, 29.393]], "symbols": ["Te", "Pt", "Te", "Te", "Pt", "Te", "Te", "Pt", "Te", "Te", "Pt", "Te", "Te", "Pt", "Te", "Te", "Pt", "Te", "Te", "Pt", "Te", "Te", "Pt", "Te", "Te", "Pt", "Te", "Te", "Pt", "Te", "Te", "Pt", "Te", "Te", "Pt", "Te", "Te", "Pt", "Te", "Te", "Pt", "Te", "Te", "Pt", "Te", "Te", "Pt", "Te", "Sb", "Sb", "Sb", "Sb", "Sb", "Sb", "Sb", "Sb", "Sb", "Sb", "Sb", "Sb", "Sb", "Sb", "Sb", "Sb", "Sb", "Sb", "Sb", "Sb", "Sb", "Sb", "Sb", "Sb", "Sb", "Sb", "Sb", "Sb", "Sb", "Sb", "Sb", "Sb", "Sb", "Sb", "Sb", "Sb", "Sb", "Sb", "Sb", "Sb", "Sb", "Sb", "Sb", "Sb", "Sb", "Sb", "Sb", "Sb", "Sb", "Sb", "Sb", "Sb", "Sb", "Sb", "Sb", "Sb", "Sb", "Sb", "Sb", "Sb", "Sb", "Sb", "Sb", "Sb", "Sb", "Sb", "Sb", "Sb", "Sb", "Sb", "Sb", "Sb", "Sb", "Sb", "Sb", "Sb", "Sb", "Sb", "Sb", "Sb", "Sb", "Sb", "Sb", "Sb", "Sb", "Sb", "Sb", "Sb"], "positions_A": [[-24.887, 9.386, 22.311], [-24.889, 11.669, 20.894], [-22.902, 10.53, 19.505], [-26.866, 12.804, 22.299], [-26.866, 15.101, 20.907], [-24.883, 13.959, 19.509], [-28.846, 16.238, 22.301], [-28.845, 18.536, 20.91], [-26.872, 17.379, 19.507], [-30.82, 19.684, 22.304], [-30.822, 21.973, 20.892], [-28.854, 20.805, 19.486], [-20.933, 9.397, 22.298], [-20.937, 11.687, 20.906], [-18.967, 10.554, 19.473], [-22.925, 12.819, 22.329], [-22.928, 15.108, 20.938], [-20.965, 13.977, 19.506], [-24.912, 16.254, 22.353], [-24.908, 18.53, 20.93], [-22.937, 17.385, 19.529], [-26.879, 19.683, 22.338], [-26.878, 21.954, 20.9], [-24.894, 20.807, 19.518], [-16.98, 9.421, 22.293], [-16.987, 11.701, 20.884], [-15.004, 10.564, 19.483], [-18.958, 12.843, 22.31], [-18.969, 15.122, 20.891], [-16.991, 13.985, 19.49], [-20.934, 16.269, 22.319], [-20.939, 18.547, 20.886], [-18.957, 17.404, 19.488], [-22.909, 19.693, 22.303], [-22.91, 21.975, 20.882], [-20.929, 20.832, 19.471], [-13.007, 9.415, 22.29], [-13.01, 11.695, 20.869], [-11.031, 10.533, 19.464], [-14.991, 12.848, 22.273], [-14.992, 15.131, 20.864], [-13.006, 13.984, 19.459], [-16.974, 16.278, 22.274], [-16.973, 18.565, 20.877], [-14.99, 17.429, 19.469], [-18.958, 19.709, 22.283], [-18.957, 21.992, 20.883], [-16.973, 20.857, 19.478], [-7.667, 11.367, 16.163], [-5.158, 7.624, 16.15], [-2.636, 3.878, 16.147], [-0.108, 0.128, 16.163], [-13.786, 12.608, 16.181], [-11.268, 8.871, 16.17], [-8.745, 5.132, 16.17], [-6.223, 1.394, 16.17], [-17.384, 10.097, 16.182], [-14.868, 6.36, 16.194], [-12.349, 2.627, 16.194], [-9.454, 2.329, 16.17], [-10.896, 12.305, 16.17], [-8.383, 8.562, 16.164], [-5.859, 4.814, 16.159], [-15.573, 3.544, 16.142], [-17.006, 13.52, 16.142], [-14.488, 9.789, 16.156], [-11.973, 6.06, 16.165], [-3.333, 1.068, 16.158], [-4.774, 11.034, 16.158], [-2.262, 7.288, 16.154], [-4.609, 10.761, 13.268], [-2.09, 7.021, 13.268], [-15.405, 3.281, 13.268], [-16.845, 13.254, 13.268], [-10.727, 12.007, 13.268], [-8.208, 8.267, 13.268], [-5.689, 4.528, 13.268], [-3.17, 0.788, 13.268], [-14.326, 9.514, 13.268], [-11.806, 5.774, 13.268], [-9.287, 2.034, 13.268], [-6.404, 1.672, 13.26], [-7.844, 11.645, 13.26], [-5.325, 7.905, 13.26], [-2.806, 4.165, 13.26], [-12.522, 2.918, 13.26], [-13.962, 12.892, 13.26], [-11.442, 9.152, 13.26], [-8.923, 5.412, 13.26], [-0.286, 0.425, 13.26], [-17.56, 10.398, 13.26], [-15.041, 6.658, 13.26], [-17.495, 10.302, 9.936], [-14.976, 6.562, 9.936], [-12.457, 2.822, 9.936], [-13.896, 12.795, 9.936], [-7.779, 11.548, 9.936], [-5.26, 7.808, 9.936], [-2.74, 4.069, 9.936], [-0.221, 0.329, 9.936], [-11.377, 9.055, 9.936], [-8.858, 5.315, 9.936], [-6.339, 1.575, 9.936], [-3.456, 1.213, 9.923], [-4.896, 11.186, 9.923], [-2.376, 7.446, 9.923], [-15.692, 3.706, 9.923], [-9.574, 2.46, 9.923], [-11.013, 12.433, 9.923], [-8.494, 8.693, 9.923], [-5.975, 4.953, 9.923], [-17.131, 13.679, 9.923], [-14.612, 9.939, 9.923], [-12.093, 6.2, 9.923], [-14.547, 9.843, 7.053], [-12.028, 6.103, 7.053], [-9.509, 2.363, 7.053], [-10.948, 12.336, 7.053], [-4.83, 11.089, 7.053], [-2.311, 7.35, 7.053], [-15.627, 3.61, 7.053], [-17.066, 13.583, 7.053], [-8.429, 8.596, 7.053], [-5.91, 4.856, 7.053], [-3.391, 1.116, 7.053], [-0.508, 0.754, 7.049], [-17.782, 10.727, 7.049], [-15.263, 6.987, 7.049], [-12.744, 3.247, 7.049], [-6.626, 2.001, 7.049], [-8.065, 11.974, 7.049], [-5.546, 8.234, 7.049], [-3.027, 4.494, 7.049], [-14.183, 13.22, 7.049], [-11.664, 9.48, 7.049], [-9.145, 5.74, 7.049]]}}, {"contact_thickness": "10 planes", "contact_strains": [0.014, -0.0072], "area_A2": 217.14, "weight": 0.5, "values": {"electron_barrier_eV": 0.658, "hole_barrier_eV": -0.007, "work_function_of_slab_underside_eV": 4.37, "vacuum_level_change_on_adding_sheet_eV": 0.176, "rigid_work_of_separation_J_per_m2": 0.415, "spacing_between_outer_planes_A": 3.326}, "largest_force_eV_per_A": 0.019, "structure_from_learned_potential": {"cell_A": [[-3.959, 13.713, 0.0], [-15.834, 0.0, 0.0], [0.0, 0.0, 32.343]], "symbols": ["Te", "Pt", "Te", "Te", "Pt", "Te", "Te", "Pt", "Te", "Te", "Pt", "Te", "Te", "Pt", "Te", "Te", "Pt", "Te", "Te", "Pt", "Te", "Te", "Pt", "Te", "Te", "Pt", "Te", "Te", "Pt", "Te", "Te", "Pt", "Te", "Te", "Pt", "Te", "Te", "Pt", "Te", "Te", "Pt", "Te", "Te", "Pt", "Te", "Te", "Pt", "Te", "Sb", "Sb", "Sb", "Sb", "Sb", "Sb", "Sb", "Sb", "Sb", "Sb", "Sb", "Sb", "Sb", "Sb", "Sb", "Sb", "Sb", "Sb", "Sb", "Sb", "Sb", "Sb", "Sb", "Sb", "Sb", "Sb", "Sb", "Sb", "Sb", "Sb", "Sb", "Sb", "Sb", "Sb", "Sb", "Sb", "Sb", "Sb", "Sb", "Sb", "Sb", "Sb", "Sb", "Sb", "Sb", "Sb", "Sb", "Sb", "Sb", "Sb", "Sb", "Sb", "Sb", "Sb", "Sb", "Sb", "Sb", "Sb", "Sb", "Sb", "Sb", "Sb", "Sb", "Sb", "Sb", "Sb", "Sb", "Sb", "Sb", "Sb", "Sb", "Sb", "Sb", "Sb", "Sb", "Sb", "Sb", "Sb", "Sb", "Sb", "Sb", "Sb", "Sb", "Sb", "Sb", "Sb", "Sb", "Sb", "Sb", "Sb", "Sb", "Sb", "Sb", "Sb", "Sb", "Sb", "Sb", "Sb", "Sb", "Sb", "Sb", "Sb", "Sb", "Sb", "Sb", "Sb", "Sb", "Sb", "Sb", "Sb"], "positions_A": [[-31.362, 13.668, 25.343], [-31.358, 15.955, 23.905], [-29.388, 14.806, 22.473], [-33.336, 17.096, 25.326], [-33.328, 19.384, 23.885], [-31.347, 18.238, 22.463], [-35.314, 20.52, 25.302], [-35.306, 22.814, 23.879], [-33.323, 21.673, 22.457], [-37.302, 23.945, 25.29], [-37.291, 26.243, 23.889], [-35.304, 25.109, 22.464], [-27.401, 13.672, 25.337], [-27.418, 15.958, 23.898], [-25.451, 14.825, 22.467], [-29.384, 17.092, 25.337], [-29.388, 19.383, 23.914], [-27.424, 18.247, 22.472], [-31.366, 20.516, 25.337], [-31.366, 22.808, 23.922], [-29.403, 21.662, 22.476], [-33.344, 23.944, 25.341], [-33.345, 26.238, 23.923], [-31.387, 25.086, 22.478], [-23.446, 13.681, 25.278], [-23.442, 15.97, 23.864], [-21.452, 14.833, 22.429], [-25.431, 17.114, 25.308], [-25.432, 19.392, 23.886], [-23.437, 18.249, 22.438], [-27.414, 20.55, 25.332], [-27.421, 22.815, 23.881], [-25.43, 21.659, 22.451], [-29.386, 23.97, 25.335], [-29.405, 26.242, 23.88], [-27.424, 25.096, 22.459], [-19.494, 13.661, 25.298], [-19.483, 15.954, 23.892], [-17.493, 14.819, 22.468], [-21.47, 17.097, 25.307], [-21.463, 19.381, 23.875], [-19.473, 18.233, 22.468], [-23.442, 20.536, 25.296], [-23.439, 22.816, 23.846], [-21.451, 21.661, 22.45], [-25.419, 23.966, 25.275], [-25.418, 26.253, 23.842], [-23.429, 25.108, 22.432], [-7.653, 11.33, 19.264], [-5.144, 7.602, 19.259], [-2.617, 3.87, 19.263], [-0.089, 0.132, 19.266], [-13.781, 12.602, 19.233], [-11.264, 8.86, 19.234], [-8.738, 5.116, 19.25], [-6.214, 1.367, 19.263], [-17.364, 10.118, 19.274], [-14.851, 6.376, 19.249], [-12.34, 2.628, 19.239], [-9.461, 2.308, 19.208], [-10.903, 12.264, 19.195], [-8.387, 8.513, 19.187], [-5.857, 4.783, 19.188], [-15.567, 3.562, 19.2], [-17.007, 13.532, 19.186], [-14.486, 9.798, 19.19], [-11.969, 6.055, 19.202], [-3.325, 1.055, 19.199], [-4.755, 11.029, 19.209], [-2.248, 7.303, 19.208], [-4.609, 10.761, 16.241], [-2.09, 7.021, 16.241], [-15.405, 3.281, 16.241], [-16.845, 13.254, 16.241], [-10.727, 12.007, 16.241], [-8.208, 8.267, 16.241], [-5.689, 4.528, 16.241], [-3.17, 0.788, 16.241], [-14.326, 9.514, 16.241], [-11.806, 5.774, 16.241], [-9.287, 2.034, 16.241], [-6.404, 1.672, 16.236], [-7.844, 11.645, 16.236], [-5.325, 7.905, 16.236], [-2.806, 4.165, 16.236], [-12.522, 2.918, 16.236], [-13.962, 12.892, 16.236], [-11.442, 9.152, 16.236], [-8.923, 5.412, 16.236], [-0.286, 0.425, 16.236], [-17.56, 10.398, 16.236], [-15.041, 6.658, 16.236], [-17.495, 10.302, 13.166], [-14.976, 6.562, 13.166], [-12.457, 2.822, 13.166], [-13.896, 12.795, 13.166], [-7.779, 11.548, 13.166], [-5.26, 7.808, 13.166], [-2.74, 4.069, 13.166], [-0.221, 0.329, 13.166], [-11.377, 9.055, 13.166], [-8.858, 5.315, 13.166], [-6.339, 1.575, 13.166], [-3.456, 1.213, 13.113], [-4.896, 11.186, 13.113], [-2.376, 7.446, 13.113], [-15.692, 3.706, 13.113], [-9.574, 2.46, 13.113], [-11.013, 12.433, 13.113], [-8.494, 8.693, 13.113], [-5.975, 4.953, 13.113], [-17.131, 13.679, 13.113], [-14.612, 9.939, 13.113], [-12.093, 6.2, 13.113], [-14.547, 9.843, 9.932], [-12.028, 6.103, 9.932], [-9.509, 2.363, 9.932], [-10.948, 12.336, 9.932], [-4.83, 11.089, 9.932], [-2.311, 7.35, 9.932], [-15.627, 3.61, 9.932], [-17.066, 13.583, 9.932], [-8.429, 8.596, 9.932], [-5.91, 4.856, 9.932], [-3.391, 1.116, 9.932], [-0.508, 0.754, 9.919], [-17.782, 10.727, 9.919], [-15.263, 6.987, 9.919], [-12.744, 3.247, 9.919], [-6.626, 2.001, 9.919], [-8.065, 11.974, 9.919], [-5.546, 8.234, 9.919], [-3.027, 4.494, 9.919], [-14.183, 13.22, 9.919], [-11.664, 9.48, 9.919], [-9.145, 5.74, 9.919], [-11.599, 9.384, 7.021], [-9.08, 5.644, 7.021], [-6.561, 1.904, 7.021], [-8.0, 11.877, 7.021], [-17.717, 10.63, 7.021], [-15.198, 6.89, 7.021], [-12.678, 3.151, 7.021], [-14.118, 13.124, 7.021], [-5.481, 8.137, 7.021], [-2.962, 4.397, 7.021], [-0.443, 0.657, 7.021], [-13.394, 0.295, 7.0], [-14.834, 10.268, 7.0], [-12.314, 6.528, 7.0], [-9.795, 2.788, 7.0], [-3.677, 1.542, 7.0], [-5.117, 11.515, 7.0], [-2.598, 7.775, 7.0], [-15.913, 4.035, 7.0], [-11.235, 12.761, 7.0], [-8.716, 9.021, 7.0], [-6.196, 5.282, 7.0]]}, "structure_after_dft": {"cell_A": [[-3.959, 13.713, 0.0], [-15.834, 0.0, 0.0], [0.0, 0.0, 32.343]], "symbols": ["Te", "Pt", "Te", "Te", "Pt", "Te", "Te", "Pt", "Te", "Te", "Pt", "Te", "Te", "Pt", "Te", "Te", "Pt", "Te", "Te", "Pt", "Te", "Te", "Pt", "Te", "Te", "Pt", "Te", "Te", "Pt", "Te", "Te", "Pt", "Te", "Te", "Pt", "Te", "Te", "Pt", "Te", "Te", "Pt", "Te", "Te", "Pt", "Te", "Te", "Pt", "Te", "Sb", "Sb", "Sb", "Sb", "Sb", "Sb", "Sb", "Sb", "Sb", "Sb", "Sb", "Sb", "Sb", "Sb", "Sb", "Sb", "Sb", "Sb", "Sb", "Sb", "Sb", "Sb", "Sb", "Sb", "Sb", "Sb", "Sb", "Sb", "Sb", "Sb", "Sb", "Sb", "Sb", "Sb", "Sb", "Sb", "Sb", "Sb", "Sb", "Sb", "Sb", "Sb", "Sb", "Sb", "Sb", "Sb", "Sb", "Sb", "Sb", "Sb", "Sb", "Sb", "Sb", "Sb", "Sb", "Sb", "Sb", "Sb", "Sb", "Sb", "Sb", "Sb", "Sb", "Sb", "Sb", "Sb", "Sb", "Sb", "Sb", "Sb", "Sb", "Sb", "Sb", "Sb", "Sb", "Sb", "Sb", "Sb", "Sb", "Sb", "Sb", "Sb", "Sb", "Sb", "Sb", "Sb", "Sb", "Sb", "Sb", "Sb", "Sb", "Sb", "Sb", "Sb", "Sb", "Sb", "Sb", "Sb", "Sb", "Sb", "Sb", "Sb", "Sb", "Sb", "Sb", "Sb", "Sb", "Sb", "Sb", "Sb"], "positions_A": [[-31.387, 13.639, 25.356], [-31.378, 15.925, 23.937], [-29.402, 14.764, 22.541], [-33.363, 17.076, 25.327], [-33.354, 19.359, 23.91], [-31.364, 18.205, 22.519], [-35.34, 20.504, 25.305], [-35.334, 22.794, 23.908], [-33.342, 21.652, 22.511], [-37.322, 23.934, 25.306], [-37.317, 26.226, 23.917], [-35.329, 25.092, 22.516], [-27.424, 13.636, 25.375], [-27.428, 15.918, 23.95], [-25.453, 14.774, 22.55], [-29.403, 17.054, 25.362], [-29.404, 19.346, 23.961], [-27.428, 18.208, 22.557], [-31.39, 20.476, 25.36], [-31.385, 22.775, 23.971], [-29.412, 21.631, 22.566], [-33.371, 23.909, 25.365], [-33.364, 26.205, 23.964], [-31.396, 25.049, 22.561], [-23.453, 13.652, 25.323], [-23.461, 15.937, 23.917], [-21.486, 14.801, 22.491], [-25.444, 17.071, 25.35], [-25.45, 19.36, 23.955], [-23.488, 18.224, 22.512], [-27.436, 20.499, 25.384], [-27.437, 22.78, 23.969], [-25.473, 21.636, 22.544], [-29.414, 23.929, 25.39], [-29.415, 26.204, 23.955], [-27.442, 25.054, 22.555], [-19.512, 13.654, 25.316], [-19.509, 15.939, 23.913], [-17.521, 14.802, 22.517], [-21.486, 17.085, 25.323], [-21.49, 19.363, 23.901], [-19.504, 18.223, 22.508], [-23.453, 20.515, 25.327], [-23.463, 22.79, 23.894], [-21.478, 21.651, 22.499], [-25.427, 23.943, 25.323], [-25.437, 26.221, 23.896], [-23.452, 25.082, 22.491], [-7.666, 11.361, 19.18], [-5.138, 7.613, 19.181], [-2.61, 3.864, 19.198], [-0.092, 0.122, 19.215], [-13.777, 12.609, 19.204], [-11.257, 8.874, 19.201], [-8.737, 5.137, 19.197], [-6.223, 1.395, 19.184], [-17.373, 10.099, 19.224], [-14.856, 6.366, 19.22], [-12.337, 2.631, 19.211], [-9.465, 2.335, 19.149], [-10.905, 12.3, 19.143], [-8.381, 8.553, 19.146], [-5.858, 4.81, 19.153], [-15.567, 3.555, 19.138], [-17.009, 13.536, 19.145], [-14.495, 9.807, 19.151], [-11.98, 6.076, 19.153], [-3.342, 1.066, 19.157], [-4.783, 11.033, 19.153], [-2.258, 7.291, 19.14], [-4.609, 10.761, 16.229], [-2.09, 7.021, 16.229], [-15.405, 3.281, 16.229], [-16.845, 13.254, 16.229], [-10.727, 12.007, 16.229], [-8.208, 8.267, 16.229], [-5.689, 4.528, 16.229], [-3.17, 0.788, 16.229], [-14.326, 9.514, 16.229], [-11.806, 5.774, 16.229], [-9.287, 2.034, 16.229], [-6.404, 1.672, 16.24], [-7.844, 11.645, 16.24], [-5.325, 7.905, 16.24], [-2.806, 4.165, 16.24], [-12.522, 2.918, 16.24], [-13.962, 12.892, 16.24], [-11.442, 9.152, 16.24], [-8.923, 5.412, 16.24], [-0.286, 0.425, 16.24], [-17.56, 10.398, 16.24], [-15.041, 6.658, 16.24], [-17.495, 10.302, 13.109], [-14.976, 6.562, 13.109], [-12.457, 2.822, 13.109], [-13.896, 12.795, 13.109], [-7.779, 11.548, 13.109], [-5.26, 7.808, 13.109], [-2.74, 4.069, 13.109], [-0.221, 0.329, 13.109], [-11.377, 9.055, 13.109], [-8.858, 5.315, 13.109], [-6.339, 1.575, 13.109], [-3.456, 1.213, 13.029], [-4.896, 11.186, 13.029], [-2.376, 7.446, 13.029], [-15.692, 3.706, 13.029], [-9.574, 2.46, 13.029], [-11.013, 12.433, 13.029], [-8.494, 8.693, 13.029], [-5.975, 4.953, 13.029], [-17.131, 13.679, 13.029], [-14.612, 9.939, 13.029], [-12.093, 6.2, 13.029], [-14.547, 9.843, 9.921], [-12.028, 6.103, 9.921], [-9.509, 2.363, 9.921], [-10.948, 12.336, 9.921], [-4.83, 11.089, 9.921], [-2.311, 7.35, 9.921], [-15.627, 3.61, 9.921], [-17.066, 13.583, 9.921], [-8.429, 8.596, 9.921], [-5.91, 4.856, 9.921], [-3.391, 1.116, 9.921], [-0.508, 0.754, 9.94], [-17.782, 10.727, 9.94], [-15.263, 6.987, 9.94], [-12.744, 3.247, 9.94], [-6.626, 2.001, 9.94], [-8.065, 11.974, 9.94], [-5.546, 8.234, 9.94], [-3.027, 4.494, 9.94], [-14.183, 13.22, 9.94], [-11.664, 9.48, 9.94], [-9.145, 5.74, 9.94], [-11.599, 9.384, 7.032], [-9.08, 5.644, 7.032], [-6.561, 1.904, 7.032], [-8.0, 11.877, 7.032], [-17.717, 10.63, 7.032], [-15.198, 6.89, 7.032], [-12.678, 3.151, 7.032], [-14.118, 13.124, 7.032], [-5.481, 8.137, 7.032], [-2.962, 4.397, 7.032], [-0.443, 0.657, 7.032], [-13.394, 0.295, 6.97], [-14.834, 10.268, 6.97], [-12.314, 6.528, 6.97], [-9.795, 2.788, 6.97], [-3.677, 1.542, 6.97], [-5.117, 11.515, 6.97], [-2.598, 7.775, 6.97], [-15.913, 4.035, 6.97], [-11.235, 12.761, 6.97], [-8.716, 9.021, 6.97], [-6.196, 5.282, 6.97]]}}], "run_times": ["starting structure from the learned potential PET-MAD, 2 runs (136 to 158 atoms): 36 to 40 s each on 16 vCPUs (AMD EPYC).", "r²SCAN+rVV10 relaxation in our DFT code, 2 runs (136 to 158 atoms): 1,247 to 4,118 s each on 60 vCPUs (Intel Xeon).", "r²SCAN+rVV10 single point in our DFT code, 2 runs (136 to 158 atoms): 234 to 469 s each on 60 vCPUs (AMD EPYC, Intel Xeon).", "r²SCAN+rVV10 single points on the whole and its two parts in our DFT code (136 atoms): 711 s on 60 vCPUs (Intel Xeon).", "r²SCAN+rVV10 single points on the whole and its two parts in our DFT code (158 atoms): 597 s on 60 vCPUs (Intel Xeon)."]}